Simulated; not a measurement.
{"series": "The ions of HfCp2Fₙ, in the gas", "what_changes": "the number of F ligands, n", "about": "These values are gathered from the members' own records, and the series may have further members that aren't given here. A pair of members is compared in the methods that have both. The methods disagree on it if two put it in opposite orders, each by more than any stated margin, and it's otherwise too close to tell if one is within that margin. Signs are counted likewise. A percentage is null where the mean size is within the margin. Agreement between methods doesn't show that they're right.", "quantities": [{"quantity": "the vertical ionisation energy, in eV", "methods_and_checks": ["Single points in PySCF, in a triple-zeta basis with diffuse functions (quadruple zeta for CCSD(T)), on ωB97X-D3(BJ) structures, with a shared spin–orbit shift and, unless the value is vertical, zero-point energy. A member may never have been made. The check that follows covers only the members that are marked as within it. On 24 measured vertical ionisation energies of transition metals' compounds (d⁰ and d¹⁰ halides and oxides, metallocenes and two carbonyls), ωB97M-V is off by a mean of 0.22 eV (2.3%), which passes the limit of 5% that was set beforehand, as do its trends."], "members": [{"member": "HfCp2", "note": "The singlet of HfCp2 lies too close to its triplet to be sure of its spin.", "ωB97M-V": 5.37, "PBE0-D3(BJ)": 5.5, "r²SCAN-D4": 5.61, "B2GP-PLYP-D3(BJ)": 5.45}, {"member": "HfCp2F", "ωB97M-V": 5.83, "PBE0-D3(BJ)": 5.87, "r²SCAN-D4": 5.97, "B2GP-PLYP-D3(BJ)": 5.81}, {"member": "HfCp2F2", "ωB97M-V": 8.76, "PBE0-D3(BJ)": 8.47, "r²SCAN-D4": 8.3, "B2GP-PLYP-D3(BJ)": 8.61}], "agreement": {"margin": 0.05, "all methods": {"on_each_member's_sign": {"agree": 3, "disagree": 0}, "on_each_pair's_order": {"agree": 3, "disagree": 0}}, "PBE0-D3(BJ) against ωB97M-V": {"on_each_member's_sign": {"agree": 3, "disagree": 0}, "on_each_pair's_order": {"agree": 3, "disagree": 0}, "mean_difference": -0.04, "mean_absolute_difference_as_percent_of_the_mean_size": 2.3, "mean_absolute_difference_in_changes_between_members_as_percent_of_their_mean_size": 12.4}, "r²SCAN-D4 against ωB97M-V": {"on_each_member's_sign": {"agree": 3, "disagree": 0}, "on_each_pair's_order": {"agree": 3, "disagree": 0}, "mean_difference": -0.0267, "mean_absolute_difference_as_percent_of_the_mean_size": 4.2, "mean_absolute_difference_in_changes_between_members_as_percent_of_their_mean_size": 20.6}, "B2GP-PLYP-D3(BJ) against ωB97M-V": {"on_each_member's_sign": {"agree": 3, "disagree": 0}, "on_each_pair's_order": {"agree": 3, "disagree": 0}, "mean_difference": -0.03, "mean_absolute_difference_as_percent_of_the_mean_size": 1.3, "mean_absolute_difference_in_changes_between_members_as_percent_of_their_mean_size": 6.8}}}, {"quantity": "the adiabatic ionisation energy, in eV", "methods_and_checks": ["Single points in PySCF, in a triple-zeta basis with diffuse functions (quadruple zeta for CCSD(T)), on ωB97X-D3(BJ) structures, with a shared spin–orbit shift and, unless the value is vertical, zero-point energy. A member may never have been made. Each ion has the lowest form that any start reached. Other isomers weren't searched for, and may lie lower. The check that follows covers only the members that are marked as within it. On 23 measured adiabatic ionisation energies of transition metals' compounds (small oxides, carbonyls, Cp compounds and three monofluorides), ωB97M-V is off by a mean of 0.22 eV (2.9%), which passes the limit of 5% that was set beforehand, as do its trends."], "members": [{"member": "HfCp2", "note": "The singlet of HfCp2 lies too close to its triplet to be sure of its spin.", "ωB97M-V": 5.23, "PBE0-D3(BJ)": 5.31, "r²SCAN-D4": 5.39, "B2GP-PLYP-D3(BJ)": 5.29}, {"member": "HfCp2F", "ωB97M-V": 5.78, "PBE0-D3(BJ)": 5.82, "r²SCAN-D4": 5.92, "B2GP-PLYP-D3(BJ)": 5.78}, {"member": "HfCp2F2", "ωB97M-V": 8.39, "PBE0-D3(BJ)": 8.17, "r²SCAN-D4": 8.03, "B2GP-PLYP-D3(BJ)": 8.34}], "agreement": {"margin": 0.05, "all methods": {"on_each_member's_sign": {"agree": 3, "disagree": 0}, "on_each_pair's_order": {"agree": 3, "disagree": 0}}, "PBE0-D3(BJ) against ωB97M-V": {"on_each_member's_sign": {"agree": 3, "disagree": 0}, "on_each_pair's_order": {"agree": 3, "disagree": 0}, "mean_difference": -0.0333, "mean_absolute_difference_as_percent_of_the_mean_size": 1.8, "mean_absolute_difference_in_changes_between_members_as_percent_of_their_mean_size": 9.5}, "r²SCAN-D4 against ωB97M-V": {"on_each_member's_sign": {"agree": 3, "disagree": 0}, "on_each_pair's_order": {"agree": 3, "disagree": 0}, "mean_difference": -0.02, "mean_absolute_difference_as_percent_of_the_mean_size": 3.4, "mean_absolute_difference_in_changes_between_members_as_percent_of_their_mean_size": 16.5}, "B2GP-PLYP-D3(BJ) against ωB97M-V": {"on_each_member's_sign": {"agree": 3, "disagree": 0}, "on_each_pair's_order": {"agree": 3, "disagree": 0}, "mean_difference": 0.00333, "mean_absolute_difference_as_percent_of_the_mean_size": 0.6, "mean_absolute_difference_in_changes_between_members_as_percent_of_their_mean_size": 3.5}}}, {"quantity": "the adiabatic electron affinity, in eV", "methods_and_checks": ["Single points in PySCF, in a triple-zeta basis with diffuse functions (quadruple zeta for CCSD(T)), on ωB97X-D3(BJ) structures, with a shared spin–orbit shift and, unless the value is vertical, zero-point energy. A member may never have been made. Each ion has the lowest form that any start reached. Other isomers weren't searched for, and may lie lower. The check that follows covers only the members that are marked as within it. On 36 measured adiabatic electron affinities of transition metals' compounds (mostly oxides and carbonyls, with only two halides), ωB97M-V is off by a mean of 0.20 eV (9.8%), which passes the limit of 12% that was set beforehand, as do its trends."], "members": [{"member": "HfCp2", "note": "HfCp2⁻ holds its electron so weakly that more diffuse functions might bind it markedly more. The singlet of HfCp2 lies too close to its triplet to be sure of its spin.", "ωB97M-V": 0.09, "PBE0-D3(BJ)": 0.3, "r²SCAN-D4": 0.37, "B2GP-PLYP-D3(BJ)": 0.19}, {"member": "HfCp2F", "ωB97M-V": 0.12, "PBE0-D3(BJ)": 0.15, "r²SCAN-D4": 0.17, "B2GP-PLYP-D3(BJ)": 0.24}, {"member": "HfCp2F2", "note": "In ωB97M-V the anion lies above the neutral and a free electron, so it's at best metastable. HfCp2F2⁻ holds its electron so weakly that more diffuse functions might bind it markedly more.", "ωB97M-V": -0.27, "PBE0-D3(BJ)": -0.16, "r²SCAN-D4": -0.09, "B2GP-PLYP-D3(BJ)": -0.25}], "agreement": {"margin": 0.05, "all methods": {"on_each_member's_sign": {"agree": 3, "disagree": 0}, "on_each_pair's_order": {"agree": 2, "disagree": 0, "too_close_to_tell": 1}}, "PBE0-D3(BJ) against ωB97M-V": {"on_each_member's_sign": {"agree": 3, "disagree": 0}, "on_each_pair's_order": {"agree": 2, "disagree": 0, "too_close_to_tell": 1}, "mean_difference": 0.117, "mean_absolute_difference_as_percent_of_the_mean_size": 72.9, "mean_absolute_difference_in_changes_between_members_as_percent_of_their_mean_size": 46.2}, "r²SCAN-D4 against ωB97M-V": {"on_each_member's_sign": {"agree": 3, "disagree": 0}, "on_each_pair's_order": {"agree": 2, "disagree": 0, "too_close_to_tell": 1}, "mean_difference": 0.17, "mean_absolute_difference_as_percent_of_the_mean_size": 106.2, "mean_absolute_difference_in_changes_between_members_as_percent_of_their_mean_size": 59.0}, "B2GP-PLYP-D3(BJ) against ωB97M-V": {"on_each_member's_sign": {"agree": 3, "disagree": 0}, "on_each_pair's_order": {"agree": 2, "disagree": 0, "too_close_to_tell": 1}, "mean_difference": 0.08, "mean_absolute_difference_as_percent_of_the_mean_size": 50.0, "mean_absolute_difference_in_changes_between_members_as_percent_of_their_mean_size": 25.6}}}, {"quantity": "the peak of the total cross section for ionisation by electrons, in Å²", "methods_and_checks": ["The binary-encounter-Bethe (BEB) model, on PySCF's Hartree–Fock orbitals with its threshold moved to DFT's ionisation energy, or on G₀W₀'s levels from ωB97X-D3(BJ). Both have core potentials beyond Ne. On 1 measured peak cross section of a transition metal's compound, BEB on Hartree–Fock's levels is off by 0.30 Å² (2.0%), but that is too few to judge."], "members": [{"member": "HfCp2", "note": "The singlet of HfCp2 lies too close to its triplet to be sure of its spin.", "BEB on Hartree–Fock's levels": 27.5, "BEB on G₀W₀'s levels": 31.4}, {"member": "HfCp2F", "BEB on Hartree–Fock's levels": 26.3, "BEB on G₀W₀'s levels": 30.1}, {"member": "HfCp2F2", "BEB on Hartree–Fock's levels": 25.4, "BEB on G₀W₀'s levels": 29.4}], "agreement": {"BEB on G₀W₀'s levels against BEB on Hartree–Fock's levels": {"on_each_member's_sign": {"agree": 3, "disagree": 0}, "on_each_pair's_order": {"agree": 3, "disagree": 0}, "mean_difference": 3.9, "mean_absolute_difference_as_percent_of_the_mean_size": 14.8, "mean_absolute_difference_in_changes_between_members_as_percent_of_their_mean_size": 9.5}}}, {"quantity": "the mean static electronic polarisability, in Å³", "methods_and_checks": ["ωB97M-V without its VV10 term, in PySCF, with all electrons in x2c-TZVPPall and diffuse functions. The polarisability is the electronic part alone, from the dipole in small static fields. The check that follows covers only the members that are marked as within it. On 16 measured polarisabilities (of hydrides, halides, three metallocenes and OsO4), ωB97M-V is off by a mean of 0.31 Å³ (3.6%), which passes the limit of 6% that was set beforehand, as do its trends."], "members": [{"member": "HfCp2", "note": "The singlet of HfCp2 lies too close to its triplet to be sure of its spin.", "ωB97M-V": 23.3}, {"member": "HfCp2F", "ωB97M-V": 20.7}, {"member": "HfCp2F2", "ωB97M-V": 20.1}]}]}